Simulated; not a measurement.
{"material": "amorphous SiO₂/largely crystalline HfO₂ with an oxide layer of Ti, at 3.6×10¹⁴ cations/cm²", "family": "thinner and thicker dipole layers between amorphous silica and largely crystalline hafnia", "design": {"dopant": "Ti", "codopant": null, "share": 50, "cations": 4}, "added_cations_1e14_per_cm2": {"Ti": 3.63}, "method": "Learned potentials made this structure. NEP89 quenched the two films, and PET-MAD relaxed them, and then, with every mass set to 25 u, melted the middle of the stack at 5000 K, held it at 3200 K for 4.5 ps, cooled it to 1400 K in 9 ps and then to 100 K, and relaxed it. r²SCAN at 500 eV (PAW, Γ point, dipole correction) then relaxed it for up to 12 steps, towards 0.12 eV/Å. Atoms tagged 0 stayed where the potentials put them, and those tagged 2 moved as one body. The undoped stacks' and crystalline oxides' values were calculated beforehand in the DFT code, with the same PAW files. A threshold shift is the vacuum step of a blank, which is the same stack with a layer of HfO₂, less this stack's. The blank's layer has as many cations as this one. What HSE06 adds to the blank is taken from a blank with eight. No cell was tested for whether bonds still join the silica to the hafnia.", "check_against_measurements": "At this dose the method failed its check. With La, Al and Y, mean shifts from the blank were 0.165 V off, where predicting no shift gives 0.166, though the three came out in the measured order. From the stack with no layer, which wasn't the check's zero, they were 0.05 V off. The measured values were interpolated or scaled from other doses, and the other elements and quantities are unchecked at this one. Measured with Ti alone, in other stacks: about +0.25 V for 1 nm of its oxide (Maeng et al., Applied Physics Letters 96, 082905, 2010).", "limits": "There is no silicon channel, gate metal or fixed charge, and the layer was put at the interface by hand. The potentials have no explicit long-range electrostatics. PET-MAD's energies favour large dipoles more than r²SCAN's do, so it probably exaggerates differences between layers. The slab's free faces can set its gap. The melt's height is fixed by an assumed volume for each oxide, which the added thickness mostly repeats.", "note": "This is one small glass. Its step scatters from glass to glass by 0.6 to 1.2 V, depending on the layer, so only the mean of many is a prediction. A state's shares are as the DFT code divides it among the atoms, and another division would give other shares.", "zero_of_the_shifts": "The blank only adds HfO₂ to HfO₂, which should shift nothing, yet its vacuum step lies 0.21 ± 0.05 V from that of the stack with no layer, for an unknown cause. So the zero of these shifts is unsure by about that much, and those from the blank were mostly more negative than the measured ones. This layer's mean shift is negative from the blank and positive from the stack with no layer, so the calculation doesn't show which way it moves a threshold.", "threshold_shift_of_all_cells_V": {"mean": -0.083, "standard_error": 0.065, "cells": 126, "mean_from_the_stack_with_no_layer": 0.122}, "r2SCAN": {"vacuum_step_hafnia_less_silica_eV": -2.201, "slab_gap_eV": 3.355, "highest_filled_state_shares": {"Si": 0.02, "O": 0.94, "Hf": 0.02, "Ti": 0.02}, "lowest_empty_state_shares": {"Si": 0.0, "O": 0.23, "Hf": 0.07, "Ti": 0.7}, "threshold_shift_V": 0.761, "largest_force_left_eV_per_angstrom": 0.074, "dopants": {"Ti": {"effective_coordination_number": 4.27, "oxygen_bond_angstrom": 1.839, "share_of_its_oxygens_on_Si": 0.35, "share_of_its_oxygens_on_Hf": 0.59}}, "Si_O_Si_bridges": 43, "oxygens_on_one_Si": 10, "O_O_bonds": 0}, "structure_from_the_learned_potentials": {"cell_angstrom": [10.5, 10.5, 28.0], "elements": "Si Si Si O O Si O Si O O O O O Si O Si O Si O O O Si O O Si O O O O O Si Si Si O Si Si O Si O O O O Si O Si O O O O O Si Si O O O Si Si O O O Si O O Si O O O O O O O O O O Hf O Hf Hf Hf O O Hf O O O O O O Hf Hf O Hf Hf O O Hf Hf O O Hf Hf Hf O O O Hf O Hf O Hf Hf O O O O O Hf O O Hf O O O O O O O O O O Hf O O O O O Hf O O Hf O O O Hf O O O Ti O Ti O O O Ti Ti O", "tags": "011111111000010101011101111100100011001111100111110000000001000010010111211122221121122112212122121221212111221211121122111121211211222121222221111111111111", "positions_angstrom": [[6.223, 4.49, 6.618], [6.107, 4.303, 9.72], [8.498, 2.763, 10.67], [5.008, 2.045, 12.732], [9.361, 7.106, 14.066], [0.946, 6.04, 10.582], [0.94, 5.088, 9.283], [4.837, 5.492, 13.692], [10.382, 7.32, 10.58], [4.187, 0.811, 5.968], [7.568, 8.087, 6.07], [6.368, 3.982, 8.146], [7.666, 4.291, 5.87], [4.745, 8.273, 12.389], [9.73, 7.758, 7.551], [5.706, 2.843, 13.966], [4.166, 2.169, 8.162], [8.653, 2.54, 13.821], [9.373, 4.705, 7.805], [8.97, 4.078, 14.315], [4.698, 2.957, 15.212], [1.979, 9.624, 13.044], [4.89, 8.663, 6.423], [1.108, 8.262, 18.877], [7.262, 9.147, 11.834], [5.697, 5.838, 9.924], [7.276, 7.742, 11.0], [6.938, 10.342, 10.818], [3.679, 10.112, 8.261], [10.27, 10.38, 7.278], [7.485, 0.182, 9.357], [9.988, 9.17, 8.292], [6.169, 7.696, 6.879], [6.127, 0.39, 8.443], [6.027, 7.402, 10.009], [4.238, 2.309, 11.338], [9.416, 6.224, 5.521], [9.2, 7.764, 6.016], [9.929, 3.319, 10.208], [0.849, 5.167, 11.934], [3.334, 8.736, 13.04], [1.315, 9.446, 11.568], [1.169, 8.363, 10.376], [8.571, 9.499, 8.969], [10.389, 3.931, 8.818], [5.204, 6.837, 12.928], [8.205, 1.615, 9.558], [7.47, 3.984, 10.515], [2.229, 7.103, 10.47], [8.709, 9.397, 12.486], [9.216, 4.729, 6.175], [3.746, 9.859, 6.641], [6.428, 7.874, 8.502], [5.076, 3.48, 6.013], [2.205, 9.547, 6.101], [0.645, 10.102, 5.945], [0.906, 2.618, 6.276], [0.977, 9.071, 8.912], [0.717, 1.18, 5.473], [4.968, 3.421, 10.423], [3.995, 2.358, 6.542], [5.842, 6.102, 6.58], [2.51, 2.918, 6.15], [4.596, 0.791, 8.924], [4.289, 0.919, 10.49], [0.59, 2.769, 7.896], [10.373, 3.712, 5.599], [4.782, 8.198, 10.741], [10.183, 8.895, 5.25], [6.235, 5.826, 17.323], [7.149, 2.171, 14.328], [0.819, 9.313, 14.219], [9.766, 4.518, 20.928], [4.514, 3.056, 18.572], [8.056, 10.062, 17.124], [8.628, 2.337, 12.204], [1.017, 0.382, 21.221], [6.266, 8.291, 22.318], [2.762, 3.044, 22.32], [6.266, 9.765, 20.929], [6.512, 3.373, 17.007], [0.974, 9.833, 17.585], [6.265, 1.792, 20.735], [1.08, 0.561, 19.108], [4.628, 8.275, 19.033], [4.514, 1.748, 22.693], [1.016, 1.753, 22.693], [4.405, 0.549, 18.987], [6.281, 2.044, 18.556], [9.766, 3.046, 22.32], [2.767, 9.768, 20.934], [9.849, 7.122, 18.625], [6.263, 3.043, 22.32], [3.448, 5.0, 13.006], [1.016, 7.001, 22.694], [9.769, 8.295, 22.322], [4.822, 9.651, 17.648], [2.766, 1.795, 20.735], [6.656, 8.586, 17.701], [4.515, 0.381, 21.22], [4.513, 5.629, 21.213], [9.775, 2.112, 18.607], [6.269, 7.041, 20.731], [4.566, 5.891, 19.169], [8.012, 1.748, 22.691], [1.206, 1.436, 14.874], [5.995, 9.214, 12.86], [2.748, 2.019, 18.46], [8.017, 6.998, 22.687], [1.015, 5.634, 21.217], [7.945, 4.624, 17.593], [1.012, 4.195, 22.747], [8.016, 3.207, 19.033], [2.95, 8.918, 17.227], [5.987, 4.37, 13.418], [4.514, 4.189, 22.741], [1.224, 4.602, 17.251], [1.528, 3.194, 14.228], [9.772, 1.797, 20.736], [2.766, 8.293, 22.32], [0.858, 5.785, 18.94], [9.606, 8.785, 17.581], [8.355, 9.542, 15.252], [8.043, 0.644, 18.997], [8.014, 4.19, 22.742], [8.009, 6.12, 19.112], [9.768, 9.767, 20.933], [9.748, 3.632, 17.163], [9.879, 0.74, 17.083], [6.265, 4.515, 20.928], [2.889, 7.242, 18.616], [9.789, 1.515, 14.37], [4.517, 6.996, 22.687], [2.764, 7.044, 20.733], [9.776, 7.047, 20.734], [2.288, 0.646, 13.447], [8.014, 5.63, 21.216], [2.888, 5.824, 17.265], [2.762, 4.517, 20.932], [8.015, 0.379, 21.22], [4.518, 9.438, 22.745], [8.014, 9.439, 22.746], [1.018, 9.443, 22.75], [4.58, 4.342, 16.697], [0.856, 5.44, 15.429], [4.63, 5.703, 15.253], [2.697, 3.345, 16.864], [9.683, 5.621, 15.023], [9.216, 6.135, 16.835], [9.46, 8.899, 14.026], [6.216, 0.589, 17.059], [2.7, 2.776, 11.544], [1.087, 3.093, 18.811], [2.043, 4.006, 12.695], [6.081, 6.951, 18.737], [2.09, 0.871, 16.701]]}, "structure_after_r2SCAN": {"cell_angstrom": [10.5, 10.5, 28.0], "elements": "Si Si Si O O Si O Si O O O O O Si O Si O Si O O O Si O O Si O O O O O Si Si Si O Si Si O Si O O O O Si O Si O O O O O Si Si O O O Si Si O O O Si O O Si O O O O O O O O O O Hf O Hf Hf Hf O O Hf O O O O O O Hf Hf O Hf Hf O O Hf Hf O O Hf Hf Hf O O O Hf O Hf O Hf Hf O O O O O Hf O O Hf O O O O O O O O O O Hf O O O O O Hf O O Hf O O O Hf O O O Ti O Ti O O O Ti Ti O", "tags": "011111111000010101011101111100100011001111100111110000000001000010010111211122221121122112212122121221212111221211121122111121211211222121222221111111111111", "positions_angstrom": [[6.223, 4.49, 6.618], [6.127, 4.251, 9.726], [8.528, 2.713, 10.681], [5.189, 1.92, 12.652], [9.645, 6.922, 14.075], [1.066, 5.989, 10.584], [0.97, 5.057, 9.279], [4.971, 5.295, 13.806], [10.497, 7.268, 10.652], [4.187, 0.811, 5.968], [7.568, 8.087, 6.07], [6.368, 3.982, 8.146], [7.666, 4.291, 5.87], [4.87, 8.094, 12.46], [9.73, 7.758, 7.551], [5.872, 2.646, 13.926], [4.166, 2.169, 8.162], [8.804, 2.301, 13.81], [9.373, 4.705, 7.805], [9.114, 3.824, 14.372], [4.844, 2.666, 15.162], [2.145, 9.496, 13.034], [4.89, 8.663, 6.423], [1.249, 7.729, 18.827], [7.345, 9.056, 11.819], [5.745, 5.788, 9.933], [7.356, 7.671, 10.958], [6.974, 10.277, 10.845], [3.679, 10.112, 8.261], [10.27, 10.38, 7.278], [7.477, 0.16, 9.367], [9.988, 9.17, 8.292], [6.169, 7.696, 6.879], [6.127, 0.39, 8.443], [6.081, 7.343, 9.998], [4.31, 2.241, 11.344], [9.416, 6.224, 5.521], [9.2, 7.764, 6.016], [9.925, 3.329, 10.208], [1.048, 5.12, 11.944], [3.454, 8.55, 13.109], [1.493, 9.364, 11.553], [1.255, 8.314, 10.339], [8.571, 9.499, 8.969], [10.389, 3.931, 8.818], [5.297, 6.672, 13.064], [8.206, 1.584, 9.569], [7.455, 3.901, 10.571], [2.325, 7.06, 10.356], [8.811, 9.252, 12.458], [9.216, 4.729, 6.175], [3.746, 9.859, 6.641], [6.428, 7.874, 8.502], [5.076, 3.48, 6.013], [2.205, 9.547, 6.101], [0.645, 10.102, 5.945], [0.906, 2.618, 6.276], [0.977, 9.071, 8.912], [0.717, 1.18, 5.473], [4.96, 3.386, 10.414], [3.995, 2.358, 6.542], [5.842, 6.102, 6.58], [2.51, 2.918, 6.15], [4.596, 0.791, 8.924], [4.314, 0.864, 10.489], [0.59, 2.769, 7.896], [10.373, 3.712, 5.599], [4.853, 8.07, 10.821], [10.183, 8.895, 5.25], [6.421, 5.317, 17.313], [7.293, 1.938, 14.294], [0.961, 9.223, 14.201], [9.915, 3.967, 20.904], [4.628, 2.533, 18.534], [8.204, 9.559, 17.126], [8.759, 2.232, 12.189], [1.166, -0.168, 21.197], [6.415, 7.74, 22.294], [2.911, 2.494, 22.296], [6.415, 9.214, 20.904], [6.636, 2.864, 17.006], [1.117, 9.314, 17.536], [6.414, 1.242, 20.711], [1.228, 0.015, 19.083], [4.784, 7.744, 18.984], [4.663, 1.197, 22.669], [1.165, 1.202, 22.669], [4.564, 0.007, 18.962], [6.406, 1.529, 18.531], [9.915, 2.496, 22.296], [2.916, 9.217, 20.91], [9.99, 6.604, 18.612], [6.412, 2.493, 22.296], [3.571, 4.779, 13.164], [1.165, 6.45, 22.67], [9.918, 7.745, 22.298], [4.969, 9.123, 17.599], [2.915, 1.244, 20.711], [6.824, 8.077, 17.701], [4.665, -0.17, 21.196], [4.662, 5.079, 21.189], [9.927, 1.591, 18.598], [6.418, 6.491, 20.707], [4.73, 5.359, 19.142], [8.161, 1.198, 22.667], [1.338, 1.153, 14.899], [6.124, 9.044, 12.904], [2.878, 1.484, 18.418], [8.166, 6.447, 22.663], [1.164, 5.084, 21.193], [8.107, 4.084, 17.542], [1.161, 3.644, 22.722], [8.164, 2.679, 18.997], [3.09, 8.395, 17.212], [6.141, 4.205, 13.48], [4.663, 3.638, 22.717], [1.354, 4.09, 17.217], [1.565, 2.94, 14.247], [9.921, 1.246, 20.712], [2.916, 7.743, 22.296], [0.976, 5.251, 18.918], [9.736, 8.282, 17.581], [8.485, 9.213, 15.218], [8.196, 0.117, 18.988], [8.163, 3.64, 22.718], [8.173, 5.558, 19.096], [9.917, 9.217, 20.909], [9.917, 3.108, 17.149], [10.027, 0.248, 17.064], [6.414, 3.964, 20.904], [3.037, 6.732, 18.6], [9.916, 1.241, 14.336], [4.666, 6.445, 22.663], [2.914, 6.494, 20.709], [9.926, 6.496, 20.71], [2.51, 0.496, 13.474], [8.164, 5.079, 21.192], [3.025, 5.272, 17.302], [2.912, 3.966, 20.907], [8.165, -0.171, 21.196], [4.667, 8.887, 22.721], [8.163, 8.889, 22.722], [1.167, 8.892, 22.726], [4.713, 3.919, 16.716], [1.004, 5.147, 15.483], [4.793, 5.417, 15.381], [2.802, 2.818, 16.793], [9.853, 5.385, 15.009], [9.335, 5.67, 16.824], [9.613, 8.717, 13.964], [6.363, 0.076, 17.053], [2.772, 2.666, 11.627], [1.243, 2.572, 18.798], [2.119, 3.874, 12.783], [6.252, 6.433, 18.718], [2.231, 0.363, 16.688]]}, "run_times": ["melt and quench of 2 cells with the learned potential PET-MAD, 64 runs (156 atoms): 2,020 to 5,730 s each on 4 vCPUs (AMD EPYC, Intel Xeon).", "r²SCAN relaxation, 128 runs (156 atoms): 102 to 724 s each on 16 vCPUs (AMD EPYC, Intel Xeon).", "HSE06 single point, 4 runs (156 atoms): 364 to 575 s each on 16 vCPUs (AMD EPYC)."]}